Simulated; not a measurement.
{"formula": "La5PdBi2", "space_group": "Pnma", "property": "relaxed structure and formation energy", "method": {"name": "r²SCAN+rVV10", "program": "our DFT code", "known_error": "On compounds with a large volume per atom in our tests, it missed measured formation enthalpies by 0.06 eV per atom and volumes by 1.7% on average. Its competing phases and elements may have used any of our builds. Put on one zero, their energies agreed within 0.13 meV per atom in nine of ten, but about one magnetic run in fifty ended in another state."}, "notes": ["A learned potential took the relaxation's first steps, and DFT finished it. No distortion of lower symmetry was looked for, except any that an order of spins or orbitals brings, so the crystal may be unstable against one.", "The values with spin–orbit coupling rest on a further run, with no atom moved and the spins started along c. All the others leave it out. In our tests on six compounds, our DFT code and VASP differed by 0.01 eV per atom on average in the coupling's effect on the formation energy.", "The hull is built from a list of measured and predicted phases of these elements, in the same method. Most of those were relaxed by a learned potential and then loosely by DFT, which in a few left the potential's cell as it was.", "In our tests the cohesive energies of 22 transition metals missed by 0.4 eV per atom on average, and a compound carries its elements' errors in proportion.", "Without spin–orbit coupling, which lowers free atoms of Tl, Pb, Bi and Po, the cohesive energy is too high.", "The states at the Fermi level are averaged over about 0.1 eV.", "A label such as La1 counts that element's sites, in the structure's order.", "The formation energy is relative to double hcp La, fcc Pd (ferromagnetic in r²SCAN+rVV10, unlike the real metal; the moments lower that metal by about 10 meV per Pd atom) and rhombohedral Bi.", "Our list of phases has no other structure of this formula, so none was compared."], "caution": "Some of these results are doubtful; see the notes after them.", "values": {"formation_energy_eV_per_atom": -0.885, "energy_above_hull_meV_per_atom": 18, "cohesive_energy_eV_per_atom": 4.72, "band_gap_eV": 0.0, "states_at_fermi_level_per_eV_per_atom": 0.84, "unenhanced_sommerfeld_coefficient_mJ_per_K2_per_mol_of_atoms": 1.97, "density_g_per_cm3": 7.84, "volume_Å3_per_atom": 32.27, "magnetic_order": "ferromagnetic", "kind_of_order_is_decided_in_this_method": false, "net_moment_μB_per_formula_unit": 1.2, "formation_energy_with_spin_orbit_eV_per_atom": -0.872, "band_gap_with_spin_orbit_eV": 0.0, "states_at_fermi_level_with_spin_orbit_per_eV_per_atom": 0.84, "dimensions_of_bonding": 3, "is_polar": false, "nearest_neighbours_Å": {"La–Pd": 2.92, "La–Bi": 3.34}, "neighbours": {"La1": "1 Pd at 3.16 Å, 4 Bi (2 at 3.34 and 2 at 3.35 Å) and 6 La at 3.61 to 3.92 Å", "La2": "1 Pd at 3.01 Å, 4 Bi (2 at 3.38 and 2 at 3.40 Å) and 4 La (2 at 3.94 and 2 at 3.97 Å)", "La3": "1 Pd at 3.02 Å, 4 Bi at 3.36 Å and 4 La (1 at 3.78, 1 at 3.92 and 2 at 3.95 Å)", "La4": "2 Pd at 2.92 and 3.26 Å, 3 Bi (1 at 3.55, 1 at 3.61 and 1 at 3.70 Å) and 7 La at 3.61 to 3.97 Å", "Pd": "7 La at 2.92 to 3.26 Å", "Bi": "9 La at 3.34 to 3.70 Å"}, "lowest_mixture_of_other_formulas": [{"formula": "La2Bi", "space_group": "I4/mmm", "share_of_atoms": 0.75, "formation_energy_eV_per_atom": -0.93, "structure_is_from": "the Materials Project"}, {"formula": "LaPd", "space_group": "Cmcm", "share_of_atoms": 0.25, "formation_energy_eV_per_atom": -0.822, "structure_is_from": "the Materials Project"}], "energy_above_that_mixture_meV_per_atom": 18}, "structure": {"cell": {"a": 12.984, "b": 9.421, "c": 8.443}, "sites": [["La", "4c", 0.0007, 0.25, 0.0336], ["La", "4c", 0.2013, 0.25, 0.6315], ["La", "4c", 0.2926, 0.25, 0.1526], ["La", "8d", 0.0629, 0.5428, 0.3123], ["Pd", "4c", 0.0217, 0.25, 0.4064], ["Bi", "8d", 0.1749, 0.0059, 0.9248]], "relaxed_in": "r²SCAN+rVV10", "before_relaxation": {"source": "a guess, made by putting other elements into another crystal's structure, and relaxing or resizing it with learned potentials", "space_group": "Pnma", "cell": {"a": 12.943, "b": 9.476, "c": 8.476}, "sites": [["La", "4c", 0.0024, 0.25, 0.0405], ["La", "4c", 0.2002, 0.25, 0.6276], ["La", "4c", 0.2934, 0.25, 0.1479], ["La", "8d", 0.0628, 0.5343, 0.3082], ["Pd", "4c", 0.0126, 0.25, 0.434], ["Bi", "8d", 0.1752, 0.0067, 0.9227]]}}, "notes_on_the_results": {"notes": ["The relaxed crystal is itself among the listed phases, one built by analogy with a form of Ho₅PdBi₂.", "The magnetic order is undecided, since a rougher run with opposed spins, which are slight within the atomic spheres, ended near or below parallel spins and wasn't followed up. DFT often gives a metal weak moments that the real one lacks, so this one's may not be real."]}, "run_times": {"relaxation_and_ground_state": ["The learned potential PET-MAD, first guess at the structure, which DFT may not use (32 atoms): 11 s on 4 vCPUs (Intel Xeon).", "Our DFT code, r²SCAN+rVV10 single point, 16 runs: from 22 s (32 atoms, 36 k-points, light settings) to 11 min (64 atoms, 24 k-points, spin-polarised, light settings) on 16 vCPUs, summing to 43 min.", "Our DFT code, r²SCAN+rVV10 relaxation, 2 runs (32 atoms, 36 k-points): 1.9 min (5 steps) and 6.0 min (spin-polarised, 8 steps) on 16 vCPUs (Intel Xeon).", "Our DFT code, r²SCAN+rVV10 single point with band energies (32 atoms, 90 k-points, bands at 68 k-points, spin-polarised): 5.7 min on 16 vCPUs (Intel Xeon).", "Our DFT code, r²SCAN+rVV10 single point with density of states (32 atoms, 24 k-points, 192-point k-mesh for the density of states, spin-polarised): 2.7 min on 16 vCPUs (Intel Xeon).", "Our DFT code, r²SCAN+rVV10+SOC single point with density of states (32 atoms, 24 k-points, 192-point k-mesh for the density of states): 22 min on 16 vCPUs (Intel Xeon).", "Together these used 22 vCPU-hours."]}}